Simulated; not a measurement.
{"formula": "U2Mo3Ge4", "space_group": "P2_1/c", "property": "Bader charges", "method": {"name": "r²SCAN, with Bader's analysis of the density", "program": "our DFT code", "known_error": "In our tests on over 100 crystals, our DFT code's and VASP's mean charges of an element differed by 0.01 e in the median, and by about 0.3 e at most, in perchlorates, where our DFT code's match a calculation with all the electrons."}, "notes": ["Sites are numbered by element in the order of the structure's list, and are given only where an element's atoms differ by 0.05 e or more.", "A Bader charge is not an oxidation state: in a salt it's usually smaller, and in an alloy it also counts how the atoms share the space.", "Our own script averages the atoms' charges, and gives any maximum of the density on a bond between two like atoms of a non-metal or metalloid to those atoms.", "Electrons between the atoms, as in an electride, count as an atom's unless the density has a maximum there.", "The values leave out spin–orbit coupling.", "The remaining notes are on the crystal's structure and ground state.", "A partly filled 5f shell has several states in r²SCAN, and a calculation can end in one that is up to 0.1 eV per atom above the lowest, with another gap and another ranking of the magnetic orders. In our tests, r²SCAN's volumes for metals with moments on uranium ran from 4% too small to 7% too large.", "DFT can miss strong correlation in the 5f bands of uranium, so the real states at the Fermi level may be quite different.", "r²SCAN can give a metal moments that are too large, or that the real one lacks, and can choose the wrong order."], "caution": "The crystal's structure or ground state is in some doubt; see the notes after the results.", "values": {"mean_charges_e": {"U": 1.28, "Mo": 0.29, "Ge": -0.85}, "charges_of_unlike_sites_e": {"Mo1": 0.33, "Mo2": 0.27, "Ge1": -0.8, "Ge2": -0.91}, "mean_basin_volumes_Å3": {"U": 20.3, "Mo": 16.8, "Ge": 17.7}}, "structure": {"cell": {"a": 7.059, "b": 7.043, "c": 6.917, "beta": 109.65}, "sites": [["U", "4e", 0.3111, 0.1663, 0.4481], ["Mo", "2a", 0, 0, 0], ["Mo", "4e", 0.2554, 0.6551, 0.2452], ["Ge", "4e", 0.0067, 0.6408, 0.8644], ["Ge", "4e", 0.4034, 0.5479, 0.634]], "relaxed_in": "r²SCAN", "starting_structure": "a calculated one from the Materials Project"}, "ground_state": {"method": "r²SCAN", "program": "our DFT code", "energy_above_hull_meV_per_atom": 4, "magnetic_order": "ferromagnetic"}, "notes_on_the_results": {"notes": ["The remaining notes are on the crystal's structure and ground state.", "The ground state's moments on uranium are the spins alone, without the orbital moments that spin–orbit coupling brings. The real moments on uranium, and their order, may be quite different, and in many such metals they vanish."]}, "run_times": {"this_property": ["Our DFT code, r²SCAN single point with Bader charges (18 atoms, 288 k-points, spin-polarised): 4.5 min on 16 vCPUs (AMD EPYC)."]}}